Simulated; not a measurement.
{"material": "amorphous Si₅₂Y₄₀B₈ oxynitride with 51% N", "family": "silicate glasses and oxynitrides", "design": {"base": "Si", "second": "Y", "second_percent": 40, "third": "B", "third_percent": 8, "fourth": null, "fourth_percent": 0, "nitrogen": 51}, "nominal_atomic_percent": {"B": 3.33, "N": 29.77, "O": 28.6, "Si": 21.65, "Y": 16.65}, "method": "One cell of this glass, which learned potentials quenched from the melt and DFT then relaxed. One cell's values scatter about the glass's. Springs kept the hot anions from pairing. So fast a quench leaves more disorder than a real glass has, and the composition may really crystallise or unmix. VASP then calculated the cells in r²SCAN+rVV10 at one k-point, without spin. A cell counts as relaxed if no force is over 0.15 eV/Å. A learned potential proposes how the ions follow a strain or a field, and directions in which it slides are pinned. That can leave one cell's modulus a fifth too high. The moduli are Voigt's averages, an upper bound. Neighbours are counted within 1.32 times the cation's usual distance to its three nearest anions, and their means are over the cations. The mean bond length averages each kind of bond's median. The formation energy is from the elements' crystals and molecules, whose runs had their own cutoff and k-meshes, with no correction. The electrons' responses are plain r²SCAN's. The spectrum is of independent electrons on a finer mesh, with the empty bands raised by HSE06's shift. Tauc's line is fitted where α is 30,000 to 200,000 per cm, and no gap is given where it ends well below the cells' lowest transitions. The index is at 633 nm, from ε∞ in a finite field, with that spectrum's dispersion.", "check_against_measurements": {"summary": "Against measurements on dense films and bulk glasses of oxides and oxynitrides, this method's mean error, and its root-mean-square error in a change, were: density 1% low and 5% (45 cases); Young's modulus 18% low and 21% (29 cases); index 1% high and 3% (34 cases); dielectric constant κ 3% low and 37% (76 cases); Tauc gap 13% low and 23% (31 cases, and 1 with no value). Over amorphous materials of all sorts, they were 1% high and 2% for 50 bond lengths, and 1% high and 13% for 53 coordination numbers. No formation energy or thermal conductivity was compared.", "properties": {"density": {"bar": "met", "least_change_taken_as_resolved": "12%"}, "Young's modulus": {"bar": "missed, with an error in a change of 21% (23% among films), against a bar of 11% and 64% for predicting no change", "least_change_taken_as_resolved": "26%"}, "refractive index": {"bar": "missed, with an error in a change of 4.1% among films, against a bar of 3.5% and 19% for predicting no change", "least_change_taken_as_resolved": "7%"}, "dielectric constant κ": {"bar": "missed, with an error in a change of 37% (45% among films), against a bar of 15% and 90% for predicting no change", "least_change_taken_as_resolved": "45%"}, "Tauc gap": {"bar": "missed, with an error in a change of 23%, against a bar of 9% and 39% for predicting no change", "least_change_taken_as_resolved": "26%"}, "mean bond length": {"bar": "missed, with an error in a change of 2.7% among films, against a bar of 2% and 22% for predicting no change", "least_change_taken_as_resolved": "4%"}, "mean coordination number": {"bar": "missed, with an error in a change of 13% (15% among films), against a bar of 10% and 69% for predicting no change", "least_change_taken_as_resolved": "17%"}}}, "caution": "Some of these results are doubtful; see the notes after them.", "atoms_in_the_cell": {"B": 3, "N": 30, "O": 29, "Si": 22, "Y": 17}, "density_g_per_cm3": 3.973, "youngs_modulus_gpa": 138.723, "mean_coordination": 4.952, "mean_bond_length_angstrom": 2.052, "formation_energy_ev_per_atom": -2.341, "static_dielectric_constant": 12.772, "refractive_index": 2.007, "tauc_gap_ev": 4.338, "bulk_modulus_gpa": 115.129, "shear_modulus_gpa": 53.389, "electronic_dielectric_constant": 3.894, "hse06_gap_between_levels_at_gamma_ev": 3.95, "failures": [], "structure_from_the_learned_potential": {"cubic_cell_side_angstrom": 10.855, "positions_angstrom": {"B": [[8.565, 0.979, 2.467], [3.389, 8.972, 3.726], [3.033, 4.432, 7.871]], "N": [[6.174, 6.384, 8.461], [8.529, 4.927, 9.529], [3.434, 10.083, 2.829], [9.681, 8.986, 6.441], [9.194, 10.574, 2.077], [0.517, 2.992, 0.054], [2.819, 7.644, 3.531], [1.294, 8.083, 8.726], [0.563, 9.283, 4.13], [3.014, 1.383, 4.994], [3.083, 1.831, 0.227], [1.751, 4.014, 2.028], [3.702, 7.014, 9.66], [8.323, 7.615, 9.553], [7.599, 2.247, 10.073], [7.059, 9.146, 0.918], [10.146, 5.444, 1.034], [4.343, 4.049, 4.71], [9.883, 0.658, 4.994], [4.229, 4.815, 0.643], [8.494, 10.203, 9.45], [4.037, 8.226, 7.464], [1.643, 5.767, 10.641], [5.786, 6.981, 5.556], [5.899, 9.031, 9.319], [1.608, 1.355, 2.55], [7.242, 1.06, 3.043], [2.704, 5.723, 7.382], [9.937, 1.467, 8.816], [8.778, 6.658, 5.27]], "O": [[3.502, 4.221, 9.148], [10.147, 6.35, 7.39], [7.252, 9.19, 3.527], [9.835, 4.016, 5.379], [9.33, 2.177, 2.321], [7.505, 4.475, 6.397], [5.439, 5.951, 2.634], [0.193, 8.1, 0.949], [1.259, 10.446, 10.758], [0.798, 7.045, 5.541], [0.401, 6.642, 3.135], [8.914, 7.679, 2.305], [5.472, 0.526, 10.631], [1.656, 1.355, 8.852], [4.475, 1.674, 2.717], [1.663, 3.755, 4.834], [6.445, 3.747, 1.416], [6.726, 6.11, 0.33], [6.26, 9.432, 6.314], [6.117, 1.644, 5.663], [3.4, 10.309, 9.5], [0.998, 10.414, 6.646], [0.234, 3.77, 8.304], [5.77, 3.075, 7.989], [7.623, 1.171, 7.629], [3.946, 9.259, 5.059], [7.691, 4.682, 3.825], [3.016, 3.332, 7.005], [5.019, 0.569, 7.96]], "Si": [[10.7, 10.12, 5.454], [8.514, 4.955, 5.199], [7.526, 9.026, 10.156], [6.106, 1.672, 7.272], [3.131, 0.907, 3.302], [1.858, 2.482, 1.25], [5.009, 8.376, 5.998], [5.064, 7.623, 8.812], [3.099, 3.077, 5.298], [0.382, 2.429, 9.259], [10.101, 7.362, 6.086], [2.39, 0.643, 10.164], [8.357, 0.995, 9.281], [3.266, 5.445, 10.299], [1.21, 7.746, 4.06], [7.419, 6.159, 9.674], [5.05, 10.496, 9.37], [10.31, 6.92, 1.842], [0.801, 4.635, 0.768], [8.196, 9.218, 2.137], [2.666, 7.285, 8.123], [5.719, 5.225, 1.227]], "Y": [[3.07, 10.766, 6.638], [3.286, 5.344, 3.08], [5.221, 2.773, 10.371], [7.064, 6.949, 3.699], [7.613, 7.877, 7.156], [10.651, 10.038, 8.532], [0.486, 10.283, 2.092], [10.817, 2.424, 3.97], [10.356, 6.391, 9.577], [5.369, 5.028, 6.594], [2.118, 8.28, 10.767], [8.621, 3.41, 8.028], [7.7, 0.036, 5.063], [6.108, 2.929, 3.642], [5.641, 10.695, 1.945], [8.617, 3.598, 0.674], [0.771, 4.859, 6.479]]}}, "structure_relaxed_by_dft": {"cubic_cell_side_angstrom": 10.838, "positions_angstrom": {"B": [[8.585, 0.971, 2.479], [3.385, 8.976, 3.731], [3.018, 4.4, 7.856]], "N": [[6.168, 6.369, 8.468], [8.505, 4.903, 9.532], [3.447, 10.081, 2.836], [9.654, 8.983, 6.408], [9.173, 10.536, 2.087], [0.519, 2.976, 0.037], [2.83, 7.646, 3.524], [1.275, 8.055, 8.693], [0.572, 9.268, 4.118], [2.989, 1.394, 4.977], [3.082, 1.805, 0.227], [1.741, 3.991, 2.011], [3.69, 6.987, 9.646], [8.319, 7.596, 9.561], [7.575, 2.237, 10.054], [7.044, 9.125, 0.92], [10.121, 5.422, 1.042], [4.361, 4.049, 4.736], [9.894, 0.674, 4.979], [4.205, 4.789, 0.646], [8.48, 10.183, 9.418], [4.038, 8.206, 7.465], [1.624, 5.749, 10.614], [5.785, 7.008, 5.551], [5.902, 9.016, 9.297], [1.611, 1.342, 2.535], [7.265, 1.094, 3.058], [2.719, 5.699, 7.353], [9.921, 1.466, 8.783], [8.758, 6.647, 5.234]], "O": [[3.481, 4.194, 9.136], [10.116, 6.33, 7.362], [7.213, 9.182, 3.521], [9.833, 4.008, 5.362], [9.38, 2.152, 2.303], [7.482, 4.453, 6.33], [5.399, 5.898, 2.671], [0.186, 8.082, 0.945], [1.237, 10.42, 10.715], [0.791, 7.036, 5.529], [0.433, 6.619, 3.118], [8.908, 7.659, 2.327], [5.473, 0.514, 10.643], [1.656, 1.337, 8.823], [4.478, 1.691, 2.715], [1.705, 3.807, 4.789], [6.425, 3.725, 1.404], [6.697, 6.104, 0.357], [6.239, 9.459, 6.324], [6.069, 1.626, 5.652], [3.402, 10.275, 9.49], [1.008, 10.393, 6.629], [0.227, 3.78, 8.287], [5.78, 3.098, 7.973], [7.618, 1.176, 7.597], [3.896, 9.267, 5.086], [7.714, 4.683, 3.754], [2.974, 3.286, 7.0], [5.012, 0.603, 7.987]], "Si": [[10.693, 10.105, 5.435], [8.514, 4.947, 5.148], [7.521, 9.011, 10.144], [6.095, 1.684, 7.26], [3.131, 0.915, 3.293], [1.851, 2.465, 1.232], [4.99, 8.397, 6.001], [5.057, 7.606, 8.813], [3.107, 3.075, 5.297], [0.376, 2.426, 9.226], [10.066, 7.351, 6.058], [2.389, 0.626, 10.141], [8.344, 0.995, 9.249], [3.248, 5.42, 10.287], [1.223, 7.734, 4.052], [7.402, 6.145, 9.683], [5.056, 10.479, 9.373], [10.294, 6.895, 1.842], [0.787, 4.618, 0.763], [8.179, 9.186, 2.138], [2.664, 7.264, 8.1], [5.686, 5.203, 1.243]], "Y": [[3.059, 10.817, 6.663], [3.227, 5.314, 3.128], [5.219, 2.768, 10.355], [7.023, 6.947, 3.69], [7.596, 7.904, 7.166], [10.647, 10.022, 8.52], [0.473, 10.271, 2.082], [10.832, 2.43, 3.955], [10.337, 6.365, 9.545], [5.365, 5.051, 6.595], [2.099, 8.259, 10.739], [8.6, 3.429, 7.992], [7.701, 0.05, 5.07], [6.108, 2.947, 3.649], [5.653, 10.694, 1.973], [8.595, 3.563, 0.695], [0.777, 4.863, 6.457]]}}, "notes_on_the_results": {"known_limit": "Over the 6 cells of amorphous Si₅₂Y₄₀B₈ oxynitride with 51% N, 3 of the 20 B atoms have only two neighbours. The learned potential's fast quench often leaves such atoms, so boron's coordination here, and the properties that depend on it, needn't be a real glass's."}, "run_times": ["melt and quench on the learned potential PET-MAD-S 1.6 (with VASP's single points, to correct its pressure), 6 runs (101 to 103 atoms): 6,294 to 9,202 s each on 4 vCPUs (AMD EPYC).", "r²SCAN+rVV10 relaxation in VASP, 6 runs (101 to 103 atoms): 278 to 752 s each on 16 vCPUs (AMD EPYC, Intel Xeon).", "r²SCAN response to a field in VASP, 4 runs (101 to 103 atoms): 817 to 1,730 s each on 16 vCPUs (AMD EPYC, Intel Xeon).", "r²SCAN+rVV10 force constants in VASP, 4 runs (101 to 103 atoms): 495 to 542 s each on 16 vCPUs (AMD EPYC).", "r²SCAN+rVV10 elastic constants in VASP, 6 runs (101 to 103 atoms): 568 to 961 s each on 16 vCPUs (AMD EPYC, Intel Xeon).", "HSE06 levels in VASP, 4 runs (101 to 103 atoms): 189 to 311 s each on 16 vCPUs (AMD EPYC).", "r²SCAN optical spectrum in VASP, 4 runs (101 to 103 atoms): 543 to 815 s each on 16 vCPUs (AMD EPYC, Intel Xeon)."]}